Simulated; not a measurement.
{"property": "hyperfine couplings of a paramagnetic defect, as ESR and ENDOR would see them", "host": "cubic BN", "formula": "BN", "defect": "C on a site of B next to a vacancy of B", "symbol": "C_B–v_B", "charge": 0, "spin_S": "1", "method": "Every coupling is calculated by DFT, and not measured, in the plane-wave PAW program VASP 6.6.1 (a patched build), with the tensors as in Szász, Hornos, Marsman and Gali (Phys. Rev. B 88, 075202). Each is under its method's name: the screened hybrid HSE06; DD-PBE0, an unscreened hybrid with a share of 1/ε∞ = 0.224 of exact exchange (with ε∞ from r²SCAN in our DFT code); the meta-GGA r²SCAN; or the GGA PBEsol. With less exact exchange a trapped carrier tends to spread further. The cell has 216 sites, on r²SCAN's lattice from our DFT code, with the Γ point alone, a cutoff of 400 eV and the PAW files B, C and N. The starting structure and the spin came from an earlier search over sites, shapes and spins, in r²SCAN and HSE06 in our DFT code. HSE06 relaxed it at that spin, aiming at forces under 0.05 eV/Å. Each method was then made self-consistent at that one structure and spin, from HSE06's orbitals. The contact term includes VASP's perturbative term for the core's polarisation at B, C and N, which VASP finds with a GGA's potential in every method. No zero-field splitting is given, since this method can't give one for spins on heavier atoms or on separate anions. The calculation is scalar-relativistic, with no spin–orbit coupling, and so has no g shift and no orbital term. It has no vibrations either. Nuclear spins, moments and abundances are from EasySpin's table, after Stone (IAEA INDC(NDS)-0658 and 0650).", "lab_check": "For nuclei other than transition-metal guests' own, the method passed its check against 73 measured couplings of 45 centres: HSE06's median error in a coupling's size was 7%, with 65 within 30%. DD-PBE0's was 7%, r²SCAN's 10% and PBEsol's 19%. HSE06's median error in 16 measured quadrupole couplings' sizes was 8%, and 58 of 71 centres had the point group of their source's model. Signs weren't checked, and many of the measured values were read from abstracts or from others' tables. Another 8 measured centres have no finished calculation.", "known_error": "In tests in HSE06 on a few centres, the largest coupling of the atom with the most spin changed by up to 7% in a cell twice as large (5 centres, in SiC, AlN, Si₃N₄ and HfO₂), by up to 3% with a higher cutoff and finer grids (9 centres), and by under 1% when relaxed further (10). In the first two of those tests, weaker couplings changed by up to 11% and 6%. All of those were at the Γ point. For five more centres in smaller cells of InGaZnO₄, In₂O₃ and ZnO, three of them at a mean-value point, the higher cutoff and finer grids changed none by over 4%. In narrower gaps the spin reaches further, and the errors are larger: for Se⁺ in Si, in PBEsol, 512 sites on a mesh changed the nearest Si's coupling by about 20%, and a weaker one by over a factor of two. Each PAW file was tested on a few small radicals or free ions, against all-electron X2C in PySCF in the same functional, with the coupling's operator by our own code. Each isotope below has VASP's error in a for the worst test with s-like spin, and for the worst with pure p or d spin, whose a comes from polarisation alone, where there was such a test. Those errors are percentages of the all-electron HSE06 value, and a positive one lies on the side away from zero. With p or d spin, much of r²SCAN's and PBEsol's difference from HSE06 in a is this error in the core's treatment, so b and the atoms' spins compare the functionals more fairly. The field gradients weren't tested in that way. Quadrupole couplings of B, Zn, Ga, Ge and In may be somewhat off. Searching 61 defects again, with three times the random moves, found a lower state at 7 of their 183 stable charges (4%).", "definitions": "Couplings are for H = S·A·I, with the state's whole spin S, and include the sign of the isotope's magnetic moment. The isotropic part a is the contact term. The axial part b is half of the dipolar principal value of largest size, so an axial tensor has a + 2b along its axis and a − b across it. At g = 2, 28.0 MHz splits a line by 1 mT. Vzz is the electric field gradient's principal value of largest size, and η is |Vxx − Vyy|/|Vzz|. In the methods other than HSE06, b and Vzz are from the principal values whose axes lie nearest to HSE06's. An atom's spin is the net spin, in electrons, of all the space that is nearer to it than to any other atom, so a vacancy's is shared among its neighbours. The parts by angular momentum are those within its PAW sphere, which misses much of a diffuse orbital and can take in some of a neighbour's. Places are in Å from the defect's middle. They and the axes are in the Cartesian frame of the primitive cell below. A small v is a vacancy.", "structure_in_HSE06": {"in_words": "One C lies on a 4-fold site of B, with 4 N at 1.40 to 1.53 Å. A 4-fold site of B is empty, 2.54 Å from the C.", "atoms_as_element_x_y_z_spin": ["C -0.02 -0.90 0.90 0.00", "N -0.90 -0.12 0.12 0.00", "N 0.88 -0.04 1.77 0.00", "N 0.88 -1.77 0.04 0.00", "N -0.85 -1.81 1.81 0.00", "N 1.00 1.88 0.06 0.54", "N 1.00 -0.06 -1.88 0.54", "N -0.93 1.88 -1.88 0.55"]}, "spin_on_all_atoms_by_element": {"HSE06": {"B": -0.03, "C": 0.0, "N": 2.03}, "DD-PBE0": {"B": -0.03, "C": 0.0, "N": 2.03}, "r²SCAN": {"B": -0.05, "C": 0.0, "N": 2.05}, "PBEsol": {"B": 0.04, "C": 0.0, "N": 1.96}}, "isotopes": {"¹³C": {"I": "1/2", "γ/2π_MHz/T": 10.708, "natural_abundance_percent": 1.07, "tests_on_radicals": {"with s-like spin": {"all_electron_a_in_HSE06_MHz": 288, "VASP's_error_percent": {"HSE06": 1, "r²SCAN": 9, "PBEsol": 5}}, "with pure p spin": {"all_electron_a_in_HSE06_MHz": 83.2, "VASP's_error_percent": {"HSE06": 5, "r²SCAN": 40, "PBEsol": 19}}, "VASP's_error_in_b_in_HSE06_percent": 3}}, "¹⁴N": {"I": "1", "γ/2π_MHz/T": 3.078, "Q_barn": 0.02044, "natural_abundance_percent": 99.632, "tests_on_radicals": {"with s-like spin": {"all_electron_a_in_HSE06_MHz": 127, "VASP's_error_percent": {"HSE06": 2, "r²SCAN": 13, "PBEsol": 5}}, "with pure p spin": {"all_electron_a_in_HSE06_MHz": 26.2, "VASP's_error_percent": {"HSE06": 6, "r²SCAN": 67, "PBEsol": 22}}, "VASP's_error_in_b_in_HSE06_percent": 3}}, "¹¹B": {"I": "3/2", "γ/2π_MHz/T": 13.663, "Q_barn": 0.04059, "natural_abundance_percent": 80.1, "tests_on_radicals": {"with s-like spin": {"all_electron_a_in_HSE06_MHz": 375, "VASP's_error_percent": {"HSE06": 1, "r²SCAN": 2, "PBEsol": 4}}, "with pure p spin": {"all_electron_a_in_HSE06_MHz": -22.0, "VASP's_error_percent": {"HSE06": 99, "r²SCAN": -81, "PBEsol": 5}}, "VASP's_error_in_b_in_HSE06_percent": 2}}}, "about_the_shells": "No symmetry was imposed on the runs. The approximate point group has those of the crystal's operations that keep the nearby atoms within 0.07 Å (0.2 Å in a flexible network, if its bonds match), and the main spins and their couplings within 15%, in HSE06 or on a mesh if one was run. Spins and tensors are averaged over it, since the supercell and its k-point often have less symmetry than the defect. Where they split like nuclei by more than that, the group found is too low. A shell is the nuclei of one element that lie about as far from the defect's middle and whose principal values match within about 5% of the largest, by symmetry or by chance. Its values are their mean, and its place, neighbours and axis are those of one of them. Only the defect's own atoms, those with the most spin and the most strongly coupled are given, and none that lies nearly as close to the defect's image in the next cell. The values are for one frozen structure, whose spin can be gathered on fewer atoms than ESR finds. A real centre that hops or tunnels between like distortions shows their average, and one on another of the host's sites may differ.", "approximate_point_group": "Cs", "shells": [{"nucleus": "¹³C", "count": 1, "role": "the defect's own", "place_Å": "-0.02 -0.90 0.90", "from_the_nearest_atom_with_the_most_spin_Å": 4.04, "neighbours": "4 N at 1.40 to 1.53 Å", "spin_on_each_atom": {"HSE06": 0.0, "DD-PBE0": 0.0, "r²SCAN": 0.0, "PBEsol": 0.0}, "isotropic_a_MHz": {"HSE06": -0.14, "DD-PBE0": -0.14, "r²SCAN": -0.31, "PBEsol": -0.3}, "core's_part_of_a_in_HSE06_MHz": 0.0, "axial_b_MHz": {"HSE06": 0.39, "DD-PBE0": 0.39, "r²SCAN": 0.38, "PBEsol": 0.36}, "principal_values_in_HSE06_MHz": [0.64, -0.58, -0.46], "axis_of_b_in_HSE06": "-0.12 -0.70 0.70"}, {"nucleus": "¹⁴N", "count": 2, "place_Å": "1.00 1.88 0.06", "from_the_nearest_atom_with_the_most_spin_Å": 2.75, "neighbours": "3 B at 1.51 to 1.52 Å", "spin_on_each_atom": {"HSE06": 0.538, "DD-PBE0": 0.535, "r²SCAN": 0.523, "PBEsol": 0.482}, "spin_in_its_sphere_in_HSE06": {"s": 0.025, "p": 0.387}, "isotropic_a_MHz": {"HSE06": 26.4, "DD-PBE0": 25.6, "r²SCAN": 30.8, "PBEsol": 19.5}, "core's_part_of_a_in_HSE06_MHz": -14.3, "axial_b_MHz": {"HSE06": 14.4, "DD-PBE0": 14.3, "r²SCAN": 14.1, "PBEsol": 12.6}, "principal_values_in_HSE06_MHz": [55.2, 12.2, 11.8], "axis_of_b_in_HSE06": "0.56 0.56 0.61", "quadrupole_coupling_eQVzz/h_MHz": {"HSE06": 1.54, "DD-PBE0": 1.51, "r²SCAN": 1.35, "PBEsol": 1.08}, "η_in_HSE06": 0.12}, {"nucleus": "¹⁴N", "count": 1, "role": "the one with the most spin in HSE06", "place_Å": "-0.93 1.88 -1.88", "neighbours": "3 B at 1.51 to 1.52 Å", "spin_on_each_atom": {"HSE06": 0.546, "DD-PBE0": 0.541, "r²SCAN": 0.522, "PBEsol": 0.471}, "spin_in_its_sphere_in_HSE06": {"s": 0.025, "p": 0.391}, "isotropic_a_MHz": {"HSE06": 25.5, "DD-PBE0": 24.7, "r²SCAN": 29.5, "PBEsol": 17.8}, "core's_part_of_a_in_HSE06_MHz": -14.5, "axial_b_MHz": {"HSE06": 14.6, "DD-PBE0": 14.4, "r²SCAN": 14.0, "PBEsol": 12.2}, "principal_values_in_HSE06_MHz": [54.7, 11.2, 10.8], "axis_of_b_in_HSE06": "0.62 -0.56 0.56", "quadrupole_coupling_eQVzz/h_MHz": {"HSE06": 1.66, "DD-PBE0": 1.62, "r²SCAN": 1.39, "PBEsol": 1.02}, "η_in_HSE06": 0.08}, {"nucleus": "¹¹B", "count": 1, "place_Å": "0.03 2.70 -2.70", "from_the_nearest_atom_with_the_most_spin_Å": 1.51, "neighbours": "4 N at 1.51 to 1.58 Å", "spin_on_each_atom": {"HSE06": -0.008, "DD-PBE0": -0.007, "r²SCAN": -0.009, "PBEsol": -0.002}, "spin_in_its_sphere_in_HSE06": {"s": -0.004, "p": -0.012}, "isotropic_a_MHz": {"HSE06": -8.57, "DD-PBE0": -8.34, "r²SCAN": -9.65, "PBEsol": -6.02}, "core's_part_of_a_in_HSE06_MHz": 0.93, "axial_b_MHz": {"HSE06": 1.16, "DD-PBE0": 1.15, "r²SCAN": 1.09, "PBEsol": 1.0}, "principal_values_in_HSE06_MHz": [-10.1, -9.35, -6.25], "axis_of_b_in_HSE06": "0.50 0.61 -0.61", "quadrupole_coupling_eQVzz/h_MHz": {"HSE06": -0.51, "DD-PBE0": -0.52, "r²SCAN": -0.56, "PBEsol": -0.58}, "η_in_HSE06": 0.4}, {"nucleus": "¹¹B", "count": 2, "place_Å": "1.83 0.90 -2.70", "from_the_nearest_atom_with_the_most_spin_Å": 3.04, "neighbours": "4 N at 1.51 to 1.58 Å", "spin_on_each_atom": {"HSE06": -0.008, "DD-PBE0": -0.007, "r²SCAN": -0.009, "PBEsol": -0.002}, "spin_in_its_sphere_in_HSE06": {"s": -0.004, "p": -0.012}, "isotropic_a_MHz": {"HSE06": -8.41, "DD-PBE0": -8.19, "r²SCAN": -9.63, "PBEsol": -6.07}, "core's_part_of_a_in_HSE06_MHz": 0.91, "axial_b_MHz": {"HSE06": 1.14, "DD-PBE0": 1.13, "r²SCAN": 1.09, "PBEsol": 1.03}, "principal_values_in_HSE06_MHz": [-9.91, -9.17, -6.13], "axis_of_b_in_HSE06": "0.62 0.49 -0.62", "quadrupole_coupling_eQVzz/h_MHz": {"HSE06": -0.46, "DD-PBE0": -0.47, "r²SCAN": -0.5, "PBEsol": -0.5}, "η_in_HSE06": 0.54}, {"nucleus": "¹¹B", "count": 2, "place_Å": "1.81 -0.87 -0.90", "from_the_nearest_atom_with_the_most_spin_Å": 4.01, "neighbours": "4 N at 1.51 to 1.60 Å", "spin_on_each_atom": {"HSE06": -0.003, "DD-PBE0": -0.002, "r²SCAN": -0.004, "PBEsol": 0.003}, "spin_in_its_sphere_in_HSE06": {"s": -0.003, "p": -0.009}, "isotropic_a_MHz": {"HSE06": -7.76, "DD-PBE0": -7.56, "r²SCAN": -9.09, "PBEsol": -5.66}, "core's_part_of_a_in_HSE06_MHz": 0.68, "axial_b_MHz": {"HSE06": 1.43, "DD-PBE0": 1.43, "r²SCAN": 1.38, "PBEsol": 1.3}, "principal_values_in_HSE06_MHz": [-9.58, -8.81, -4.89], "axis_of_b_in_HSE06": "0.53 -0.59 0.61", "quadrupole_coupling_eQVzz/h_MHz": {"HSE06": -0.68, "DD-PBE0": -0.68, "r²SCAN": -0.72, "PBEsol": -0.7}, "η_in_HSE06": 0.6}, {"nucleus": "¹¹B", "count": 2, "place_Å": "-1.76 0.90 -2.69", "from_the_nearest_atom_with_the_most_spin_Å": 1.52, "neighbours": "4 N at 1.52 to 1.59 Å", "spin_on_each_atom": {"HSE06": -0.003, "DD-PBE0": -0.002, "r²SCAN": -0.004, "PBEsol": 0.003}, "spin_in_its_sphere_in_HSE06": {"s": -0.003, "p": -0.009}, "isotropic_a_MHz": {"HSE06": -7.36, "DD-PBE0": -7.15, "r²SCAN": -8.55, "PBEsol": -5.08}, "core's_part_of_a_in_HSE06_MHz": 0.68, "axial_b_MHz": {"HSE06": 1.42, "DD-PBE0": 1.42, "r²SCAN": 1.35, "PBEsol": 1.27}, "principal_values_in_HSE06_MHz": [-9.16, -8.4, -4.51], "axis_of_b_in_HSE06": "0.59 0.61 0.53", "quadrupole_coupling_eQVzz/h_MHz": {"HSE06": -0.44, "DD-PBE0": -0.45, "r²SCAN": -0.49, "PBEsol": -0.5}, "η_in_HSE06": 0.78}, {"nucleus": "¹¹B", "count": 2, "place_Å": "0.02 2.69 0.89", "from_the_nearest_atom_with_the_most_spin_Å": 3.05, "neighbours": "4 N at 1.52 to 1.59 Å", "spin_on_each_atom": {"HSE06": -0.003, "DD-PBE0": -0.003, "r²SCAN": -0.005, "PBEsol": 0.002}, "spin_in_its_sphere_in_HSE06": {"s": -0.003, "p": -0.008}, "isotropic_a_MHz": {"HSE06": -7.25, "DD-PBE0": -7.06, "r²SCAN": -8.62, "PBEsol": -5.28}, "core's_part_of_a_in_HSE06_MHz": 0.67, "axial_b_MHz": {"HSE06": 1.4, "DD-PBE0": 1.4, "r²SCAN": 1.34, "PBEsol": 1.28}, "principal_values_in_HSE06_MHz": [-9.04, -8.27, -4.46], "axis_of_b_in_HSE06": "-0.59 0.53 0.60", "quadrupole_coupling_eQVzz/h_MHz": {"HSE06": -0.41, "DD-PBE0": -0.41, "r²SCAN": -0.45, "PBEsol": -0.45}, "η_in_HSE06": 0.81}], "agreement_between_methods": {"about": "Each is against HSE06. The overlap is 1 − Σ|s − s′|/Σ(|s| + |s′|) over all atoms, and is 1 where their spins are the same. The counts and the mean are over the shells above that have a principal value of 5 MHz or more in HSE06, and the mean is of the changes' sizes, in the principal value whose axis lies nearest to that of HSE06's largest. DD-PBE0 has nearly HSE06's share of exact exchange in this host, so their agreement is little test.", "DD-PBE0": {"overlap_of_the_atoms'_spins": 0.99, "shells_with_the_same_sign_of_a": "7 of 7", "same_strongest_shell": true, "mean_change_in_the_largest_principal_value_percent": 2}, "r²SCAN": {"overlap_of_the_atoms'_spins": 0.97, "shells_with_the_same_sign_of_a": "7 of 7", "same_strongest_shell": true, "mean_change_in_the_largest_principal_value_percent": 10}, "PBEsol": {"overlap_of_the_atoms'_spins": 0.91, "shells_with_the_same_sign_of_a": "7 of 7", "same_strongest_shell": true, "mean_change_in_the_largest_principal_value_percent": 23}}, "host_crystal": {"space_group": "F-43m", "primitive_cell_Å": ["1.8049 -1.8049 0.0000", "-1.8049 0.0000 -1.8049", "1.8049 1.8049 0.0000"], "supercell_matrix": [[-3, 0, 3], [-3, 0, -3], [-3, -6, -3]], "nearest_image_Å": 10.8}, "run_times": ["a rough start in PBEsol or PBEsol+U, an HSE06 relaxation, and the couplings in HSE06 and then in the three other methods, in VASP (215 atoms): 1,891 s on 16 vCPUs (Intel Xeon)."]}